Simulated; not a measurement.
{"formula": "Ti3Nb2Mo", "space_group": "P2_1/m", "property": "Bader charges", "method": {"name": "r²SCAN, with Bader's analysis of the density", "program": "our DFT code", "known_error": "In our tests on over 100 crystals, our DFT code's and VASP's mean charges of an element differed by 0.01 e in the median, and by about 0.3 e at most, in perchlorates, where our DFT code's match a calculation with all the electrons."}, "notes": ["Sites are numbered by element in the order of the structure's list, and are given only where an element's atoms differ by 0.05 e or more.", "A Bader charge is not an oxidation state: in a salt it's usually smaller, and in an alloy it also counts how the atoms share the space.", "Our own script averages the atoms' charges, and gives any maximum of the density on a bond between two like atoms of a non-metal or metalloid to those atoms.", "Electrons between the atoms, as in an electride, count as an atom's unless the density has a maximum there."], "values": {"mean_charges_e": {"Ti": 0.89, "Nb": -0.47, "Mo": -1.71}, "charges_of_unlike_sites_e": {"Ti1": 0.93, "Ti2": 0.91, "Ti3": 0.82, "Nb1": -0.52, "Nb2": -0.42}, "mean_basin_volumes_Å3": {"Ti": 12.2, "Nb": 20.4, "Mo": 24.4}}, "structure": {"cell": {"a": 5.661, "b": 4.537, "c": 7.935, "beta": 90.02}, "sites": [["Ti", "2e", 0.0052, 0.25, 0.2723], ["Ti", "2e", 0.3177, 0.25, 0.5741], ["Ti", "2e", 0.5126, 0.25, 0.2408], ["Nb", "2e", 0.1812, 0.25, 0.9181], ["Nb", "2e", 0.6799, 0.25, 0.9039], ["Mo", "2e", 0.8198, 0.25, 0.5837]], "relaxed_in": "r²SCAN", "starting_structure": "a calculated one from the Alexandria database"}, "ground_state": {"method": "r²SCAN", "program": "our DFT code", "energy_above_hull_meV_per_atom": 23, "magnetic_order": "none"}, "run_times": {"this_property": ["Our DFT code, r²SCAN single point with Bader charges (12 atoms, 420 k-points): 25 s on 16 vCPUs (AMD EPYC)."]}}